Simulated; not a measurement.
{"formula": "Zr4InC2", "space_group": "R-3m", "property": "optical response and colour of a metal", "method": {"name": "r²SCAN", "program": "dft", "known_error": "In our tests on 21 metals, its reflectance near 633 nm missed the measured one by 4 percentage points in the median, but by 19 to 28 in copper, TiN and AuAl₂, and in an earlier test by 38 in VN."}, "notes": ["The spectrum is that of independent particles, without local fields or spin–orbit coupling. The free electrons' damping isn't calculated, but taken as 0.1 eV. The transitions between bands are smeared by 0.1 eV, and their lifetimes, which would smooth peaks and dips, are left out.", "A reflectance is a flat surface's at normal incidence, and the colour is that of its mirror reflection in daylight. They and ε are means over polarisations. The film is free-standing and has that mean ε, and the sunlight is AM1.5G. The sphere is far smaller than the wavelength, and a value for a range is a mean over photon energy. The dip is the lowest clear local minimum from 390 to 750 nm, and its place is only rough.", "The lowest plasmon is taken as the first energy at which ε₁ rises through zero with an ε₂ under 2, or under 5 if that zero is sharp. The strongest peak of energy loss can lie far higher. Over 8 eV ε₁ often grazes zero, so the plasmon can be many eV wide, and another zero could have counted. Its energy hasn't been tested against measurement."], "values": {"unscreened_plasma_energy_of_free_electrons_eV": 3.54, "least_unscreened_plasma_energy_over_polarisations_eV": 1.84, "polarisation_of_plasmon_and_onset": "across c", "lowest_plasmon_eV": 15.89, "interband_onset_eV": null, "reflectance_percent": {"450 nm": 44, "550 nm": 45, "633 nm": 51, "650 nm": 52}, "permittivity_at_633_nm": {"ε1": 1.7, "ε2": 19}, "dip_in_reflectance": {"wavelength_nm": 510, "reflectance_percent": 42}, "interband_ε2": {"0.5 eV": 39, "0.75 eV": 36, "1 eV": 22, "1.25 eV": 18, "1.5 eV": 18, "2 eV": 18, "3 eV": 15, "5 eV": 9.1}, "colour_CIELAB": {"L*": 73, "a*": 5, "b*": 2, "C*": 6}, "sunlight_absorbed_by_an_opaque_piece_percent": 49, "daylight_through_a_10_nm_film_percent": 30, "width_of_hyperbolic_range_eV": 0.0, "absorption_of_a_small_sphere_in_water_um2_per_um3": {"400 to 700 nm": 15, "700 to 1350 nm": 6.0}, "mean_interband_ε2_from_800_to_2500_nm": 25}, "structure": {"cell": {"a": 3.345, "c": 38.879}, "sites": [["Zr", "6c", 0, 0, 0.1298], ["Zr", "6c", 0, 0, 0.2682], ["In", "3a", 0, 0, 0], ["C", "6c", 0, 0, 0.4299]], "relaxed_in": "r²SCAN", "starting_structure": "a calculated one from the Alexandria database"}, "ground_state": {"method": "r²SCAN", "program": "dft", "energy_above_hull_meV_per_atom": 37, "magnetic_order": "none"}, "notes_on_the_results": {"notes": ["The free electrons' plasma energy is 3.54 eV (4.1 across c and 1.8 along c). The plasmon is given for light polarised across c, where the crystal conducts best. That polarisation's ε₁ first rises through zero at 1.22 eV, but with an ε₂ of 20 that is too damped to count as a plasmon. The lowest zero that is sharp, or has little loss, is the plasmon at 15.89 eV.", "Up to 8 eV, the mean ε₂ of the transitions between bands has a local peak of 39 at 0.5 eV. For light polarised across c, the ε₂ of the transitions between bands is already over 1 at 0.3 eV, the lowest energy that is looked at, so no onset is given. A clear window, in which it stays under 1 just above the plasmon, is looked for only where the plasmon lies under 5 eV.", "At 633 nm, depending on the polarisation, it reflects 50% across c and 53% along c, a contrast of 3 points.", "The absorption of a small sphere of it in water has no strong, clear peak between 0.5 and 5 eV, but rises to 49 μm² per μm³ by 5 eV. The sphere's plasmon needs ε₁ near −3.5 and a small ε₂.", "From 0.3 eV, the lowest energy that is looked at, to 1.22 eV, ε₁ is negative for one polarisation and positive for another, and that is the widest of several such stretches. But to count as hyperbolic it has to be larger in size than ε₂ in both, and no such range is 0.05 eV wide. Within that stretch it comes nearest at 0.43 eV, where ε is −49 + 67i across c and 22 + 29i along c."]}, "run_times": {"this_property": ["r²SCAN single point with independent-particle optics (7 atoms, 675 k-points, 94 bands, k·p interpolation between the k-points): 51 s on 4 vCPUs (AMD EPYC)."]}}